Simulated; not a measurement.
{"formula": "C10H10N4", "space_group": "P2_12_12", "property": "Bader charges", "method": {"name": "r²SCAN+rVV10, with Bader's analysis of the density", "program": "our DFT code", "known_error": "In our tests on over 100 crystals, our DFT code's and VASP's mean charges of an element differed by 0.01 e in the median, and by about 0.3 e at most, in perchlorates, where our DFT code's match a calculation with all the electrons."}, "notes": ["Sites are numbered by element in the order of the structure's list, and are given only where an element's atoms differ by 0.05 e or more.", "A Bader charge is not an oxidation state: in a salt it's usually smaller, and in an alloy it also counts how the atoms share the space.", "Our own script averages the atoms' charges, and gives any maximum of the density on a bond between two like atoms of a non-metal or metalloid to those atoms.", "The remaining notes are on the crystal's structure and ground state.", "In a crystal of molecules, the gap in r²SCAN+rVV10 was typically 35 to 45% narrower than by G₀W₀ in our tests."], "structure": {"cell": {"a": 6.862, "b": 16.7, "c": 3.654}, "sites": [["C", "4c", 0.0143, 0.0441, 0.277], ["C", "4c", 0.0802, 0.8213, 0.192], ["C", "4c", 0.1313, 0.9019, 0.1673], ["C", "4c", 0.1724, 0.4238, 0.9769], ["C", "4c", 0.218, 0.1481, 0.4094], ["H", "4c", 0.073, 0.4398, 0.7556], ["H", "4c", 0.1115, 0.3725, 0.1228], ["H", "4c", 0.185, 0.7765, 0.1035], ["H", "4c", 0.1398, 0.6681, 0.4953], ["H", "4c", 0.1793, 0.4752, 0.1608], ["N", "4c", 0.0911, 0.2049, 0.3154], ["N", "4c", 0.1891, 0.0697, 0.3936]], "relaxed_in": "r²SCAN+rVV10", "starting_structure": "a measured one from the Crystallography Open Database"}, "values": {"mean_charges_e": {"C": 0.45, "H": 0.07, "N": -1.29}, "charges_of_unlike_sites_e": {"C1": 0.56, "C2": 0.56, "C3": 0.0, "C4": -0.02, "C5": 1.16, "H1": 0.06, "H2": 0.02, "H3": 0.09, "H4": 0.08, "H5": 0.07}, "mean_basin_volumes_Å3": {"C": 8.8, "H": 5.9, "N": 15.6}}, "ground_state": {"method": "r²SCAN+rVV10", "program": "our DFT code", "energy_above_hull_meV_per_atom": 205, "magnetic_order": "none"}, "notes_on_the_results": {"notes": ["The remaining notes are on the crystal's structure and ground state.", "Its volume ends 9% smaller and its cell's c ends 6% shorter than in the measured structure from which it began. The calculation leaves out thermal and zero-point expansion."]}, "run_times": {"this_property": ["Our DFT code, r²SCAN+rVV10 single point with Bader charges (48 atoms, 100 k-points): 28 s on 16 vCPUs (Intel Xeon)."]}}